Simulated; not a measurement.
{"formula": "Ba5Bi2OSe", "space_group": "P4/mmm", "property": "large polarons", "method": {"name": "r²SCAN+rVV10, by Fröhlich's model and Feynman's solution of it, from the band masses, the Born charges and the vibrations at Γ, with the response to a field in r²SCAN", "program": "dft", "known_error": "In our tests on six simple semiconductors and halides, the electrons' coupling lay within 20% of the value that follows from measurements in five (listed by Devreese, arXiv:cond-mat/0004497) and was half of it in CuCl (whose measured phonon we took from memory), and holes, edges of d or f bands and compounds of Pb, Bi or Po weren't tested."}, "notes": ["Spin–orbit coupling is left out. Where an edge is made of the levels of Bi or Se, other than s levels, it can change that carrier's mass severalfold, and the other values change with the mass.", "Masses are in electron masses, at the polar phonons' energy from each band edge, and α is the Fröhlich coupling. The model leaves out short-range forces, which can trap a carrier whatever its α.", "The remaining notes are on the crystal's structure and ground state.", "The ground state's two gaps alone don't show whether spin–orbit coupling has inverted the bands.", "Without spin–orbit coupling, the gap in r²SCAN+rVV10 of a compound of Pb, Bi or Po can be far wider than the real one, as it is in PbTe and Bi₂Te₃.", "With spin–orbit coupling a gap in r²SCAN+rVV10 is usually too narrow, unless the bands are inverted, so it needn't be nearer the real one than the gap without."], "caution": "Some of these results are doubtful; see the notes after them.", "structure": {"cell": {"a": 5.183, "c": 12.556}, "sites": [["Ba", "1a", 0, 0, 0], ["Ba", "2e", 0, 0.5, 0.5], ["Ba", "2h", 0.5, 0.5, 0.2504], ["Bi", "2g", 0, 0, 0.2909], ["O", "1d", 0.5, 0.5, 0.5], ["Se", "1c", 0.5, 0.5, 0]], "relaxed_in": "r²SCAN+rVV10", "starting_structure": "a calculated one from the Alexandria database"}, "values": {"electron_frohlich_coupling": null, "electron_polaron_binding_meV": null, "electron_polaron_mass_m_e": null, "hole_frohlich_coupling": null, "hole_polaron_binding_meV": null, "hole_polaron_mass_m_e": null, "mean_longitudinal_polar_phonon_meV": null}, "ground_state": {"method": "r²SCAN+rVV10", "program": "dft", "energy_above_hull_meV_per_atom": 53, "magnetic_order": "none"}, "notes_on_the_results": {"notes": ["A vibration at Γ is imaginary, at 67i cm⁻¹, so the crystal would distort. That vibration's kinetic energy is 66% O and 34% Ba.", "ε∞ is 7.91. What follows is for the undistorted crystal, and leaves out any vibration that stays imaginary with the long wave's own field. By the others, 1/ε∞ − 1/ε₀, as a mean over directions, is 0.119. The longitudinal polar modes that screen most lie between 4 and 32 meV. One mean stands for them only roughly. Of all this, only ε∞ counts as a value.", "Electrons, at Γ: the conductivity mass is 0.24, and α uses ⟨√m⟩² = 0.27. Summed over the polar modes, α is 2.45, and with a mean phonon of 11 meV the length √(ħ/2mω) is 36.6 Å. The polaron is bound by 26.8 meV, and its mass is 0.42. With the band's anisotropy, the coupling is taken to add to the polaron's mass as α = 2.74 would in a round band. By direction and band, the masses run from about 0.17 to 0.88 or more, so one mass stands for them only roughly. None of these numbers for the electrons counts as a value, since the crystal would distort.", "Holes, at Γ: the conductivity mass is 0.28, and α uses ⟨√m⟩² = 0.32, over 2 bands. Summed over the polar modes, α is 2.68, and with a mean phonon of 11 meV the length √(ħ/2mω) is 33.6 Å. The polaron is bound by 29.3 meV, and its mass is 0.56. With the band's anisotropy, the coupling is taken to add to the polaron's mass as α = 3.23 would in a round band. The bands' mixing, which is left out, would make the polaron heavier. By direction and band, the masses run from about 0.098 to 1.9 or more, so one mass stands for them only roughly. None of these numbers for the holes counts as a value, since the crystal would distort.", "With so narrow a calculated gap, ε∞ and a light band's mass can be far off, and the polarons' values with them."]}, "run_times": {"this_property": ["r²SCAN+rVV10 finite-difference Γ-point phonons with their ground state (9 atoms, 100 k-points): 70 s on 16 vCPUs (Intel Xeon).", "r²SCAN DFPT permittivity and Born charges with their ground state (9 atoms, 100 k-points, 500-point k-mesh for the density and further k-points of its own for the field's response): 77 s on 16 vCPUs (AMD EPYC).", "r²SCAN+rVV10 single point with band energies (9 atoms, 72 k-points, bands at 49 k-points): 14 s on 16 vCPUs (Intel Xeon).", "Together these used 43 vCPU-minutes."]}}